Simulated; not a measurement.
{"formula": "CaPd4Bi2", "space_group": "P4_2/mnm", "property": "relaxed structure and formation energy", "method": {"name": "r²SCAN", "program": "dft", "known_error": "On compounds other than oxides and halides in our tests, it missed measured formation enthalpies by 0.06 eV per atom and volumes by 1.6% on average. Its competing phases and elements may have used any of our builds. Put on one zero, their energies agreed within 0.13 meV per atom in nine of ten, but about one magnetic run in fifty ended in another state."}, "notes": ["A learned potential took the relaxation's first steps, and DFT finished it. No distortion of lower symmetry was looked for, except any that an order of spins or orbitals brings, so the crystal may be unstable against one.", "The hull is built from a list of measured and predicted phases of these elements, in the same method. Most of those were relaxed by a learned potential and then loosely by DFT, which in a few left the potential's cell as it was.", "In our tests the cohesive energies of 22 transition metals missed by 0.4 eV per atom on average, and a compound carries its elements' errors in proportion.", "Without spin–orbit coupling, which lowers free atoms of Tl, Pb, Bi and Po, the cohesive energy is too high.", "The states at the Fermi level are averaged over about 0.1 eV.", "The formation energy is relative to fcc Ca, fcc Pd (ferromagnetic in r²SCAN, unlike the real metal; the moments lower that metal by about 10 meV per Pd atom) and rhombohedral Bi.", "Our list of phases has no other structure of this formula, so none was compared."], "values": {"formation_energy_eV_per_atom": -0.448, "energy_above_hull_meV_per_atom": 45, "cohesive_energy_eV_per_atom": 3.74, "band_gap_eV": 0.0, "states_at_fermi_level_per_eV_per_atom": 0.39, "unenhanced_sommerfeld_coefficient_mJ_per_K2_per_mol_of_atoms": 0.91, "density_g_per_cm3": 10.1, "volume_Å3_per_atom": 20.76, "magnetic_order": "none", "formation_energy_with_spin_orbit_eV_per_atom": -0.412, "band_gap_with_spin_orbit_eV": 0.0, "states_at_fermi_level_with_spin_orbit_per_eV_per_atom": 0.42, "dimensions_of_bonding": 3, "is_polar": false, "nearest_neighbours_Å": {"Pd–Bi": 2.74, "Ca–Bi": 3.3}, "neighbours": {"Ca": "6 Bi at 3.30 Å and 12 Pd (4 at 3.47 and 8 at 3.75 Å)", "Pd": "3 Bi (2 at 2.74 and 1 at 2.81 Å), 6 Pd (1 at 2.78, 4 at 2.94 and 1 at 3.02 Å) and 3 Ca (1 at 3.47 and 2 at 3.75 Å) [1 more Bi at 3.60 Å]", "Bi": "6 Pd (4 at 2.74 and 2 at 2.81 Å) and 3 Ca at 3.30 Å"}, "lowest_mixture_of_other_formulas": [{"formula": "Pd5Bi2", "space_group": "C2/m", "share_of_atoms": 0.444, "formation_energy_eV_per_atom": -0.256, "structure_is_from": "the Materials Project"}, {"formula": "CaPdBi", "space_group": "Pnma", "share_of_atoms": 0.333, "formation_energy_eV_per_atom": -0.82, "structure_is_from": "the Materials Project"}, {"formula": "Ca2Pd9Bi3", "space_group": "Cmcm", "share_of_atoms": 0.222, "formation_energy_eV_per_atom": -0.474, "structure_is_by_analogy": true}], "energy_above_that_mixture_meV_per_atom": 45}, "structure": {"cell": {"a": 8.146, "c": 4.38}, "sites": [["Ca", "2a", 0, 0, 0], ["Pd", "8i", 0.1399, 0.598, 0], ["Bi", "4f", 0.2863, 0.2863, 0]], "relaxed_in": "r²SCAN", "before_relaxation": {"source": "a calculated one from the Alexandria database", "space_group": "P4_2/mnm", "cell": {"a": 8.159, "c": 4.461}, "sites": [["Ca", "2a", 0, 0, 0], ["Pd", "8i", 0.1401, 0.5998, 0], ["Bi", "4f", 0.2864, 0.2864, 0]]}}, "notes_on_the_results": {"notes": ["The values with spin–orbit coupling rest on a further run, with no atom moved. All the others leave it out. In our tests on four compounds of Pb, formation energies lay 0.12 eV per atom below measured enthalpies on average without the coupling, and 0.03 below with it. The coupling's change in the states at the Fermi level is only rough, above all near a band's edge, since its tetrahedra aren't corrected for the bands' curvature.", "No lower state came from starting with parallel spins."]}, "run_times": {"relaxation_and_ground_state": ["The learned potential PET-MAD, first guess at the structure, which DFT may not use (14 atoms): 9 s on 4 vCPUs (AMD EPYC).", "r²SCAN single point, 5 runs (14 atoms): from 17 s (108 k-points, light settings) to 35 s (300 k-points) on 4 vCPUs (Intel Xeon), summing to 2.4 min.", "r²SCAN relaxation, 2 runs (14 atoms): 12 s (300 k-points, 4 steps) and 20 s (160 k-points, 6 steps) on 16 vCPUs (Intel Xeon).", "r²SCAN single point with band energies (14 atoms, 160 k-points, bands at 103 k-points): 15 s on 16 vCPUs (AMD EPYC).", "r²SCAN single point with density of states (14 atoms, 64 k-points, 512-point k-mesh for the density of states): 7 s on 16 vCPUs (AMD EPYC).", "r²SCAN+SOC single point with density of states (14 atoms, 64 k-points, 512-point k-mesh for the density of states): 41 s on 16 vCPUs (Intel Xeon).", "Together these used 36 vCPU-minutes."]}}